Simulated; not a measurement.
{"formula": "Ag2CuPdCl6", "space_group": "P1", "property": "orbital make-up of the electronic states", "method": {"name": "r²SCAN+U+rVV10 (U = 3 eV on Cu), with Löwdin's projections of the states", "program": "our DFT code", "known_error": "In our tests on eleven compounds of Cr to Ni, VASP's U, which acts on other orbitals than our DFT code's, gave the d states 1 to 9 points more of the valence edge, in one made the lowest empty state another band's, and moved the d states' centre up by up to 0.4 eV and the anion's p down by up to 0.6 in the five where those were compared, while another choice of orbitals often changes a share by 10 to 60% of itself."}, "notes": ["Our DFT code projects the states on free atoms' orbitals, made orthogonal by Löwdin's method, and our own script averages over energy, so counts and shares are approximate.", "A shell's centre is the mean energy of the middle 80% of its filled states, over all its element's atoms, and its marks are the means around their 10% and 90% points. Its count includes its share of the bonds, so a formally empty shell has one too.", "Energies are from the valence-band top, and states are counted down to −12 eV, or −17 for Cl 3p. A shell may have gaps between its marks, so its centre is a mean and needn't be a level. Weight in a distant band can pull a mark far out, and the centre too.", "The U lowers the filled states of the shell that it acts on and raises the empty ones, so these figures depend on its size.", "The shares of the highest filled and the lowest empty state are means over any states that are degenerate with them. Those within 0.3 eV can differ, since a flatter band nearby can outweigh that state.", "The rest of the states lies in shells that aren't named, such as most elements' outer s, or in no orbital, as between the atoms. Most metals' empty p shells aren't projected on, so their neighbours' counts and shares take in part of that weight.", "The remaining notes are on the crystal's structure and ground state.", "In our tests on five chlorides and bromides, the gap in r²SCAN with a U was up to 1.5 eV too narrow.", "r²SCAN+U+rVV10 can choose the wrong magnetic order, or give one to a crystal that really has none.", "Where Cu is beyond divalent, the gap and the moments can be false: r²SCAN with a U gave both to LaCuO₃, whose films are paramagnetic metals (Wang et al., arXiv:2504.07369, 2025)."], "caution": "The crystal's structure or ground state is in some doubt; see the notes after the results.", "values": {"filled_shells": {"Ag 4d": {"electrons_per_atom": 9.9, "centre_eV": -2.05, "lower_mark_eV": -3.7, "upper_mark_eV": -0.7}, "Cu 3d": {"electrons_per_atom": 9.4, "centre_eV": -3.95, "lower_mark_eV": -5.5, "upper_mark_eV": -2.4}, "Pd 4d": {"electrons_per_atom": 8.8, "centre_eV": -2.15, "lower_mark_eV": -5.1, "upper_mark_eV": -0.6}, "Cl 3p": {"electrons_per_atom": 5.5, "centre_eV": -3.15, "lower_mark_eV": -5.3, "upper_mark_eV": -0.8}}, "shares_within_0.3_eV_of_the_valence_band_top_percent": {"Cl 3p": 48, "Ag 4d": 40, "Pd 4d": 9, "Cu 3d": 1, "the rest": 2}, "shares_within_0.3_eV_of_the_conduction_band_bottom_percent": {"Cl 3p": 44, "Cu 3d": 42, "Pd 4d": 6, "Ag 4d": 5, "the rest": 4}, "shares_of_the_highest_filled_state_percent": {"Cl 3p": 51, "Ag 4d": 43, "Pd 4d": 3, "Cu 3d": 1, "the rest": 1}, "shares_of_the_lowest_empty_state_percent": {"Cu 3d": 48, "Cl 3p": 42, "Ag 4d": 5, "the rest": 4}}, "structure": {"cell": {"a": 6.271, "b": 6.413, "c": 6.87, "alpha": 84.75, "beta": 68.36, "gamma": 61.1}, "sites": [["Ag", "1a", 0, 0, 0], ["Ag", "1a", 0.4232, 0.4123, 0.5058], ["Cu", "1a", 0.7971, 0.7305, 0.5386], ["Pd", "1a", 0.2977, 0.2211, 0.0508], ["Cl", "1a", 0.043, 0.389, 0.8472], ["Cl", "1a", 0.1489, 0.755, 0.3207], ["Cl", "1a", 0.4478, 0.6934, 0.7444], ["Cl", "1a", 0.5479, 0.0517, 0.2586], ["Cl", "1a", 0.6877, 0.0545, 0.7559], ["Cl", "1a", 0.9175, 0.3832, 0.3462]], "relaxed_in": "r²SCAN+U+rVV10 (U = 3 eV on Cu)", "starting_structure": "a calculated one from the Alexandria database"}, "ground_state": {"method": "r²SCAN+U+rVV10", "program": "our DFT code", "energy_above_hull_meV_per_atom": 47, "magnetic_order": "antiferromagnetic", "kind_of_order_is_decided_in_this_method": false}, "notes_on_the_results": {"notes": ["The remaining notes are on the crystal's structure and ground state.", "The crystal's relaxation moved far from the starting structure.", "The magnetic order is undecided, since the lowest states are too close to rank with confidence.", "The gap depends on the order: in r²SCAN+U+rVV10 and on the same k-points, another state, with a net moment of 1.0 μB per formula unit, has a gap that is 0.07 eV narrower.", "The electrons with a U may settle in several states, and this is the lowest that a search found in this cell."]}, "run_times": {"this_property": ["Our DFT code, r²SCAN+U+rVV10 single point with density of states (20 atoms, 75 k-points, 480-point k-mesh for the density of states, spin-polarised): 5.5 min on 16 vCPUs (Intel Xeon)."]}}